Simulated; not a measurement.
{"material": "amorphous Y₀.₉B₀.₁O₁.₅ on 4H-SiC", "family": "amorphous insulators on GaN and silicon carbide", "design": {"channel": "4H-SiC", "host": "Y", "guest": "B", "share": 0.1, "nitrogen": 0}, "what": "one periodic stack of amorphous Y₀.₉B₀.₁O₁.₅ and 4H-SiC(0001), with two interfaces", "formula": "Y34B4C120H24O69Si120", "method": "Quenched from the melt with the learned potential PET-MAD, and partly relaxed in r²SCAN with the channel's inner planes held. The barriers use this stack's line-up, HSE06 edges for the channel, and dielectric-dependent PBE0 edges for the vibrating glass. The channel is two mirrored halves, whose backs are capped with hydrogen and face each other across a gap.", "check_against_measurements": {"summary": "Barriers for holes were compared with 18 photoemission values from three groups, mostly of simple oxides on GaN. A change of insulator within one group's values was 0.63 eV off, against 1.03 eV for predicting no change, but among the metal oxides alone it was hardly better than predicting no change. Barriers for electrons failed the same check (1.6 eV off, no better than no change), and oxynitrides, the interface's own dipole and the other properties are unchecked.", "properties": {"barrier for holes": {"bar": "missed, with an error in a change of 0.63 eV, where 0.5 was allowed and predicting no change gives 1.03", "least_change_taken_as_resolved": "0.65 eV"}}, "failed": {"barrier for electrons": "an error in a change of 1.63 eV, against a bar of 0.50 and 1.60 for predicting no change"}}, "known_limit": "Against 12 measured cases on GaN and SiC, ten of this method's conduction edges were within about 0.8 eV, as often high as low. MgO's was about 3 eV too low, and that of an oxide of Al and Ti 1.5 eV too high. So a change in the barrier for electrons between insulators was no better than predicting none.", "caveats": ["By our own rule, a cell is partly crystallised if its cations' strongest Bragg peak is over half a perfect crystal's. Glassy ones have 0.15 to 0.4 of it, and some lie between.", "The hybrid's gaps of these glasses can miss those of real films by about 2 eV either way. Silica's is 9.9 eV against a measured 8.9 (Afanas'ev and Stesmans, 2000), and MgO's barriers on GaN are 2.3 eV for holes and 0.1 for electrons, against a measured 1.2 and 2.8 (Supardan and colleagues, 2019)."], "quench_ps": 13.8, "partly_crystallised": false, "strongest_bragg_peak_of_the_cations": 0.295, "barriers_ev": {"electrons": -0.038, "holes": 2.848}, "r2scan_gap_at_one_k_point_ev": 1.43, "largest_force_left_ev_angstrom": 0.052, "structure_from_learned_potential": {"lattice_angstrom": [[9.228, 5.328, 0.0], [-9.228, 5.328, 0.0], [0.0, 0.0, 45.638]], "sites_fractional": [["Si", 0.0008, 0.5021, 0.6006], ["Si", 0.1643, 0.8324, 0.5982], ["Si", 0.0002, 0.004, 0.6025], ["Si", 0.1687, 0.3353, 0.6006], ["Si", 0.332, 0.6664, 0.5992], ["Si", 0.3343, 0.1657, 0.6028], ["Si", 0.4971, 0.4998, 0.6015], ["Si", 0.6649, 0.8341, 0.6043], ["Si", 0.5062, 0.0063, 0.5992], ["Si", 0.6692, 0.3386, 0.6006], ["Si", 0.832, 0.6683, 0.5998], ["Si", 0.8351, 0.1714, 0.6011], ["C", 0.1656, 0.6663, 0.5856], ["C", 0.3347, 0.001, 0.5867], ["C", 0.1677, 0.1669, 0.5878], ["C", 0.3334, 0.5006, 0.5863], ["C", 0.5015, 0.8352, 0.5872], ["C", 0.4991, 0.3338, 0.5876], ["C", 0.664, 0.6681, 0.5877], ["C", 0.8322, 0.001, 0.5886], ["C", 0.6707, 0.1726, 0.5863], ["C", 0.8352, 0.5031, 0.5864], ["C", 0.9985, 0.8372, 0.5866], ["C", 0.0016, 0.3354, 0.5869], ["Si", 0.1662, 0.6661, 0.5448], ["Si", 0.3338, 0.0007, 0.5454], ["Si", 0.1668, 0.1663, 0.546], ["Si", 0.3335, 0.4998, 0.5453], ["Si", 0.5009, 0.8336, 0.5457], ["Si", 0.4995, 0.3333, 0.546], ["Si", 0.6657, 0.6672, 0.546], ["Si", 0.8328, 0.9996, 0.5464], ["Si", 0.6676, 0.1679, 0.5452], ["Si", 0.8336, 0.5004, 0.5453], ["Si", 0.9993, 0.8345, 0.5453], ["Si", 0.0001, 0.3336, 0.5455], ["C", 0.1667, 0.5, 0.5316], ["C", 0.3333, 0.8333, 0.5316], ["C", 0.1667, 1.0, 0.5316], ["C", 0.3333, 0.3333, 0.5316], ["C", 0.5, 0.6667, 0.5316], ["C", 0.5, 0.1667, 0.5316], ["C", 0.6667, 0.5, 0.5316], ["C", 0.8333, 0.8333, 0.5316], ["C", 0.6667, 1.0, 0.5316], ["C", 0.8333, 0.3333, 0.5316], ["C", 0.0, 0.6667, 0.5316], ["C", 0.0, 0.1667, 0.5316], ["Si", 0.1667, 0.5, 0.4901], ["Si", 0.3333, 0.8333, 0.4901], ["Si", 0.1667, 1.0, 0.4901], ["Si", 0.3333, 0.3333, 0.4901], ["Si", 0.5, 0.6667, 0.4901], ["Si", 0.5, 0.1667, 0.4901], ["Si", 0.6667, 0.5, 0.4901], ["Si", 0.8333, 0.8333, 0.4901], ["Si", 0.6667, 1.0, 0.4901], ["Si", 0.8333, 0.3333, 0.4901], ["Si", 0.0, 0.6667, 0.4901], ["Si", 0.0, 0.1667, 0.4901], ["C", 0.1667, 0.6667, 0.4763], ["C", 0.3333, 0.0, 0.4763], ["C", 0.1667, 0.1667, 0.4763], ["C", 0.3333, 0.5, 0.4763], ["C", 0.5, 0.8333, 0.4763], ["C", 0.5, 0.3333, 0.4763], ["C", 0.6667, 0.6667, 0.4763], ["C", 0.8333, 0.0, 0.4763], ["C", 0.6667, 0.1667, 0.4763], ["C", 0.8333, 0.5, 0.4763], ["C", 0.0, 0.8333, 0.4763], ["C", 0.0, 0.3333, 0.4763], ["Si", 0.1667, 0.6667, 0.4349], ["Si", 0.3333, 0.0, 0.4349], ["Si", 0.1667, 0.1667, 0.4349], ["Si", 0.3333, 0.5, 0.4349], ["Si", 0.5, 0.8333, 0.4349], ["Si", 0.5, 0.3333, 0.4349], ["Si", 0.6667, 0.6667, 0.4349], ["Si", 0.8333, 0.0, 0.4349], ["Si", 0.6667, 0.1667, 0.4349], ["Si", 0.8333, 0.5, 0.4349], ["Si", 0.0, 0.8333, 0.4349], ["Si", 0.0, 0.3333, 0.4349], ["C", 1.0, 0.5, 0.4213], ["C", 0.1667, 0.8333, 0.4213], ["C", 0.0, 0.0, 0.4213], ["C", 0.1667, 0.3333, 0.4213], ["C", 0.3333, 0.6667, 0.4213], ["C", 0.3333, 0.1667, 0.4213], ["C", 0.5, 0.5, 0.4213], ["C", 0.6667, 0.8333, 0.4213], ["C", 0.5, 1.0, 0.4213], ["C", 0.6667, 0.3333, 0.4213], ["C", 0.8333, 0.6667, 0.4213], ["C", 0.8333, 0.1667, 0.4213], ["Si", 1.0, 0.5, 0.3798], ["Si", 0.1667, 0.8333, 0.3798], ["Si", 0.0, 0.0, 0.3798], ["Si", 0.1667, 0.3333, 0.3798], ["Si", 0.3333, 0.6667, 0.3798], ["Si", 0.3333, 0.1667, 0.3798], ["Si", 0.5, 0.5, 0.3798], ["Si", 0.6667, 0.8333, 0.3798], ["Si", 0.5, 1.0, 0.3798], ["Si", 0.6667, 0.3333, 0.3798], ["Si", 0.8333, 0.6667, 0.3798], ["Si", 0.8333, 0.1667, 0.3798], ["C", 0.1667, 0.6667, 0.366], ["C", 0.3333, 0.0, 0.366], ["C", 0.1667, 0.1667, 0.366], ["C", 0.3333, 0.5, 0.366], ["C", 0.5, 0.8333, 0.366], ["C", 0.5, 0.3333, 0.366], ["C", 0.6667, 0.6667, 0.366], ["C", 0.8333, 0.0, 0.366], ["C", 0.6667, 0.1667, 0.366], ["C", 0.8333, 0.5, 0.366], ["C", 0.0, 0.8333, 0.366], ["C", 0.0, 0.3333, 0.366], ["H", 0.1667, 0.6667, 0.3425], ["H", 0.3333, 0.0, 0.3425], ["H", 0.1667, 0.1667, 0.3425], ["H", 0.3333, 0.5, 0.3425], ["H", 0.5, 0.8333, 0.3425], ["H", 0.5, 0.3333, 0.3425], ["H", 0.6667, 0.6667, 0.3425], ["H", 0.8333, 0.0, 0.3425], ["H", 0.6667, 0.1667, 0.3425], ["H", 0.8333, 0.5, 0.3425], ["H", 0.0, 0.8333, 0.3425], ["H", 0.0, 0.3333, 0.3425], ["Si", 0.0026, 0.5018, 0.9994], ["Si", 0.1683, 0.8372, 0.9992], ["Si", 0.998, 0.0016, 0.0088], ["Si", 0.1609, 0.3331, 0.9982], ["Si", 0.3327, 0.6654, 0.9992], ["Si", 0.3337, 0.1714, 0.9988], ["Si", 0.5023, 0.5036, 0.9992], ["Si", 0.6647, 0.8355, 0.0], ["Si", 0.4962, 0.9979, 0.999], ["Si", 0.6702, 0.3381, 0.999], ["Si", 0.8326, 0.6685, 0.9991], ["Si", 0.8304, 0.1698, 0.0005], ["C", 0.1676, 0.6703, 0.0134], ["C", 0.3322, 0.0038, 0.0133], ["C", 0.1663, 0.1692, 0.0134], ["C", 0.3309, 0.4971, 0.0128], ["C", 0.4983, 0.8337, 0.0138], ["C", 0.5009, 0.3357, 0.0131], ["C", 0.6679, 0.6694, 0.0137], ["C", 0.8318, 0.0023, 0.0147], ["C", 0.6629, 0.1673, 0.0134], ["C", 0.8353, 0.5039, 0.0134], ["C", 0.9996, 0.8342, 0.0136], ["C", 0.9992, 0.3343, 0.014], ["Si", 0.1673, 0.6674, 0.0547], ["Si", 0.3338, 0.0007, 0.0547], ["Si", 0.1678, 0.1684, 0.0558], ["Si", 0.3327, 0.4996, 0.0544], ["Si", 0.4992, 0.8331, 0.0549], ["Si", 0.5006, 0.3337, 0.0546], ["Si", 0.6663, 0.6663, 0.0549], ["Si", 0.8322, 0.0003, 0.0563], ["Si", 0.6656, 0.167, 0.0547], ["Si", 0.8332, 0.5003, 0.0547], ["Si", 0.9999, 0.8322, 0.0559], ["Si", 0.0003, 0.3343, 0.055], ["C", 0.1667, 0.5, 0.0688], ["C", 0.3333, 0.8333, 0.0688], ["C", 0.1667, 1.0, 0.0688], ["C", 0.3333, 0.3333, 0.0688], ["C", 0.5, 0.6667, 0.0688], ["C", 0.5, 0.1667, 0.0688], ["C", 0.6667, 0.5, 0.0688], ["C", 0.8333, 0.8333, 0.0688], ["C", 0.6667, 1.0, 0.0688], ["C", 0.8333, 0.3333, 0.0688], ["C", 0.0, 0.6667, 0.0688], ["C", 0.0, 0.1667, 0.0688], ["Si", 0.1667, 0.5, 0.1103], ["Si", 0.3333, 0.8333, 0.1103], ["Si", 0.1667, 1.0, 0.1103], ["Si", 0.3333, 0.3333, 0.1103], ["Si", 0.5, 0.6667, 0.1103], ["Si", 0.5, 0.1667, 0.1103], ["Si", 0.6667, 0.5, 0.1103], ["Si", 0.8333, 0.8333, 0.1103], ["Si", 0.6667, 1.0, 0.1103], ["Si", 0.8333, 0.3333, 0.1103], ["Si", 0.0, 0.6667, 0.1103], ["Si", 0.0, 0.1667, 0.1103], ["C", 0.1667, 0.6667, 0.1242], ["C", 0.3333, 0.0, 0.1242], ["C", 0.1667, 0.1667, 0.1242], ["C", 0.3333, 0.5, 0.1242], ["C", 0.5, 0.8333, 0.1242], ["C", 0.5, 0.3333, 0.1242], ["C", 0.6667, 0.6667, 0.1242], ["C", 0.8333, 0.0, 0.1242], ["C", 0.6667, 0.1667, 0.1242], ["C", 0.8333, 0.5, 0.1242], ["C", 0.0, 0.8333, 0.1242], ["C", 0.0, 0.3333, 0.1242], ["Si", 0.1667, 0.6667, 0.1655], ["Si", 0.3333, 0.0, 0.1655], ["Si", 0.1667, 0.1667, 0.1655], ["Si", 0.3333, 0.5, 0.1655], ["Si", 0.5, 0.8333, 0.1655], ["Si", 0.5, 0.3333, 0.1655], ["Si", 0.6667, 0.6667, 0.1655], ["Si", 0.8333, 0.0, 0.1655], ["Si", 0.6667, 0.1667, 0.1655], ["Si", 0.8333, 0.5, 0.1655], ["Si", 0.0, 0.8333, 0.1655], ["Si", 0.0, 0.3333, 0.1655], ["C", 1.0, 0.5, 0.1792], ["C", 0.1667, 0.8333, 0.1792], ["C", 0.0, 0.0, 0.1792], ["C", 0.1667, 0.3333, 0.1792], ["C", 0.3333, 0.6667, 0.1792], ["C", 0.3333, 0.1667, 0.1792], ["C", 0.5, 0.5, 0.1792], ["C", 0.6667, 0.8333, 0.1792], ["C", 0.5, 1.0, 0.1792], ["C", 0.6667, 0.3333, 0.1792], ["C", 0.8333, 0.6667, 0.1792], ["C", 0.8333, 0.1667, 0.1792], ["Si", 1.0, 0.5, 0.2207], ["Si", 0.1667, 0.8333, 0.2207], ["Si", 0.0, 0.0, 0.2207], ["Si", 0.1667, 0.3333, 0.2207], ["Si", 0.3333, 0.6667, 0.2207], ["Si", 0.3333, 0.1667, 0.2207], ["Si", 0.5, 0.5, 0.2207], ["Si", 0.6667, 0.8333, 0.2207], ["Si", 0.5, 1.0, 0.2207], ["Si", 0.6667, 0.3333, 0.2207], ["Si", 0.8333, 0.6667, 0.2207], ["Si", 0.8333, 0.1667, 0.2207], ["C", 0.1667, 0.6667, 0.2345], ["C", 0.3333, 0.0, 0.2345], ["C", 0.1667, 0.1667, 0.2345], ["C", 0.3333, 0.5, 0.2345], ["C", 0.5, 0.8333, 0.2345], ["C", 0.5, 0.3333, 0.2345], ["C", 0.6667, 0.6667, 0.2345], ["C", 0.8333, 0.0, 0.2345], ["C", 0.6667, 0.1667, 0.2345], ["C", 0.8333, 0.5, 0.2345], ["C", 0.0, 0.8333, 0.2345], ["C", 0.0, 0.3333, 0.2345], ["H", 0.1667, 0.6667, 0.2579], ["H", 0.3333, 0.0, 0.2579], ["H", 0.1667, 0.1667, 0.2579], ["H", 0.3333, 0.5, 0.2579], ["H", 0.5, 0.8333, 0.2579], ["H", 0.5, 0.3333, 0.2579], ["H", 0.6667, 0.6667, 0.2579], ["H", 0.8333, 0.0, 0.2579], ["H", 0.6667, 0.1667, 0.2579], ["H", 0.8333, 0.5, 0.2579], ["H", 0.0, 0.8333, 0.2579], ["H", 0.0, 0.3333, 0.2579], ["O", 0.6854, 0.7367, 0.854], ["Y", 0.3398, 0.8525, 0.6587], ["O", 0.5756, 0.8494, 0.7393], ["Y", 0.4997, 0.176, 0.9363], ["O", 0.4881, 0.4975, 0.6376], ["O", 0.925, 0.1421, 0.8447], ["O", 0.084, 0.6457, 0.8054], ["Y", 0.7563, 0.6919, 0.8104], ["O", 0.5211, 0.0196, 0.635], ["Y", 0.3434, 0.3902, 0.9294], ["O", 0.7659, 0.6055, 0.9036], ["O", 0.219, 0.9225, 0.8361], ["O", 0.5839, 0.3176, 0.6918], ["O", 0.8252, 0.1611, 0.9658], ["Y", 0.2254, 0.2773, 0.7439], ["O", 0.4561, 0.3771, 0.7609], ["O", 0.0047, 0.5059, 0.6362], ["O", 0.6423, 0.1642, 0.7803], ["Y", 0.4401, 0.027, 0.8685], ["Y", 0.5459, 0.891, 0.7886], ["O", 0.3309, 0.6609, 0.964], ["O", 0.8984, 0.6027, 0.8391], ["O", 0.201, 0.5537, 0.8557], ["Y", 0.3227, 0.513, 0.6687], ["O", 0.1095, 0.704, 0.7463], ["O", 0.6159, 0.4584, 0.816], ["B", 0.0919, 0.9176, 0.8431], ["O", 0.1732, 0.3377, 0.6363], ["O", 0.0113, 0.253, 0.7568], ["Y", 0.0855, 0.9091, 0.9231], ["O", 0.8307, 0.6699, 0.6354], ["O", 0.7987, 0.0916, 0.6967], ["O", 0.4013, 0.4568, 0.8525], ["O", 0.0533, 0.9101, 0.8717], ["O", 0.2943, 0.5135, 0.7569], ["O", 0.5507, 0.6845, 0.7958], ["Y", 0.862, 0.9399, 0.8691], ["Y", 0.0745, 0.4899, 0.7672], ["Y", 0.5368, 0.6182, 0.7442], ["O", 0.9413, 0.571, 0.6811], ["O", 0.679, 0.3471, 0.9631], ["Y", 0.165, 0.8718, 0.7838], ["O", 0.1638, 0.8459, 0.9636], ["B", 0.0038, 0.5015, 0.6664], ["O", 0.6748, 0.848, 0.9653], ["O", 0.8185, 0.7504, 0.6967], ["O", 0.8993, 0.9684, 0.9153], ["Y", 0.7532, 0.1805, 0.8235], ["Y", 0.122, 0.6932, 0.8655], ["O", 0.4735, 0.6145, 0.9076], ["Y", 0.9014, 0.6241, 0.7258], ["Y", 0.9566, 0.2051, 0.9297], ["O", 0.3358, 0.1546, 0.6384], ["Y", 0.4497, 0.6812, 0.865], ["O", 0.5136, 0.5142, 0.9635], ["O", 0.4845, 0.3244, 0.9043], ["O", 0.3817, 0.7253, 0.6909], ["O", 0.1782, 0.3075, 0.8091], ["Y", 0.6731, 0.7013, 0.9344], ["O", 0.6596, 0.8333, 0.6404], ["O", 0.0014, 0.0094, 0.6393], ["B", 0.9493, 0.5513, 0.8172], ["O", 0.8805, 0.4125, 0.8061], ["Y", 0.3555, 0.1547, 0.6843], ["O", 0.1483, 0.2761, 0.9016], ["Y", 0.0066, 0.102, 0.7957], ["O", 0.1451, 0.0584, 0.7668], ["O", 0.3098, 0.0021, 0.9108], ["O", 0.3661, 0.9075, 0.7718], ["O", 0.6764, 0.3481, 0.6363], ["O", 0.2015, 0.9067, 0.6925], ["Y", 0.1545, 0.3381, 0.8568], ["O", 0.5593, 0.9681, 0.8359], ["O", 0.4841, 0.0251, 0.6943], ["O", 0.4764, 0.9884, 0.9633], ["O", 0.8393, 0.1822, 0.6371], ["O", 0.7831, 0.0276, 0.7879], ["Y", 0.6176, 0.4706, 0.8695], ["O", 0.8547, 0.328, 0.9023], ["Y", 0.6702, 0.1848, 0.6678], ["Y", 0.0008, 0.8277, 0.6644], ["O", 0.1488, 0.313, 0.9625], ["O", 0.3563, 0.8094, 0.8834], ["O", 0.7588, 0.6237, 0.7631], ["O", 0.9932, 0.9068, 0.8215], ["O", 0.1553, 0.8222, 0.6337], ["Y", 0.3491, 0.8466, 0.7254], ["O", 0.8425, 0.6791, 0.9631], ["O", 0.6781, 0.2701, 0.8624], ["O", 0.0063, 0.4976, 0.9643], ["O", 0.85, 0.4051, 0.7442], ["O", 0.3251, 0.6633, 0.6348], ["Y", 0.6632, 0.5177, 0.667], ["O", 0.0629, 0.4296, 0.6809], ["O", 0.3301, 0.1859, 0.963], ["O", 0.6224, 0.1124, 0.9022], ["B", 0.7233, 0.2395, 0.8891], ["Y", 0.6504, 0.8358, 0.688], ["Y", 0.6595, 0.3741, 0.7737], ["O", 0.2171, 0.2546, 0.6966], ["Y", 0.4061, 0.4503, 0.8041], ["O", 0.5259, 0.5822, 0.697], ["Y", 0.8711, 0.5189, 0.9329], ["Y", 0.0069, 0.1957, 0.6678], ["O", 0.0792, 0.701, 0.9116], ["Y", 0.786, 0.1539, 0.7441], ["Y", 0.3138, 0.8001, 0.9334]]}, "structure_after_r2scan": {"lattice_angstrom": [[9.228, 5.328, 0.0], [-9.228, 5.328, 0.0], [0.0, 0.0, 45.638]], "sites_fractional": [["Si", 0.0013, 0.5004, 0.6001], ["Si", 0.1649, 0.831, 0.5981], ["Si", 0.0005, 0.0018, 0.6022], ["Si", 0.1686, 0.3335, 0.6002], ["Si", 0.3321, 0.6648, 0.5989], ["Si", 0.3345, 0.1643, 0.6023], ["Si", 0.4975, 0.4983, 0.6009], ["Si", 0.6649, 0.8324, 0.604], ["Si", 0.5061, 0.005, 0.599], ["Si", 0.6693, 0.3366, 0.6004], ["Si", 0.8324, 0.6665, 0.5996], ["Si", 0.8355, 0.1697, 0.6008], ["C", 0.166, 0.6652, 0.5856], ["C", 0.3348, 0.9997, 0.5867], ["C", 0.1679, 0.1655, 0.5877], ["C", 0.3336, 0.4992, 0.5862], ["C", 0.5015, 0.834, 0.5873], ["C", 0.4995, 0.3324, 0.5875], ["C", 0.6646, 0.6668, 0.5877], ["C", 0.8324, 0.9995, 0.5886], ["C", 0.6707, 0.1709, 0.5863], ["C", 0.8354, 0.5015, 0.5864], ["C", 0.999, 0.8354, 0.5868], ["C", 0.0017, 0.334, 0.5867], ["Si", 0.1662, 0.6659, 0.5448], ["Si", 0.3337, 0.0004, 0.5453], ["Si", 0.1668, 0.166, 0.5459], ["Si", 0.3334, 0.4996, 0.5452], ["Si", 0.5008, 0.8334, 0.5456], ["Si", 0.4995, 0.333, 0.5459], ["Si", 0.6658, 0.667, 0.5459], ["Si", 0.8329, 0.9994, 0.5463], ["Si", 0.6677, 0.1677, 0.5452], ["Si", 0.8336, 0.5, 0.5453], ["Si", 0.9995, 0.8341, 0.5453], ["Si", 0.0001, 0.3333, 0.5454], ["C", 0.1667, 0.5, 0.5316], ["C", 0.3333, 0.8333, 0.5316], ["C", 0.1667, 1.0, 0.5316], ["C", 0.3333, 0.3333, 0.5316], ["C", 0.5, 0.6667, 0.5316], ["C", 0.5, 0.1667, 0.5316], ["C", 0.6667, 0.5, 0.5316], ["C", 0.8333, 0.8333, 0.5316], ["C", 0.6667, 1.0, 0.5316], ["C", 0.8333, 0.3333, 0.5316], ["C", 0.0, 0.6667, 0.5316], ["C", 0.0, 0.1667, 0.5316], ["Si", 0.1667, 0.5, 0.4901], ["Si", 0.3333, 0.8333, 0.4901], ["Si", 0.1667, 1.0, 0.4901], ["Si", 0.3333, 0.3333, 0.4901], ["Si", 0.5, 0.6667, 0.4901], ["Si", 0.5, 0.1667, 0.4901], ["Si", 0.6667, 0.5, 0.4901], ["Si", 0.8333, 0.8333, 0.4901], ["Si", 0.6667, 1.0, 0.4901], ["Si", 0.8333, 0.3333, 0.4901], ["Si", 0.0, 0.6667, 0.4901], ["Si", 0.0, 0.1667, 0.4901], ["C", 0.1667, 0.6667, 0.4763], ["C", 0.3333, 0.0, 0.4763], ["C", 0.1667, 0.1667, 0.4763], ["C", 0.3333, 0.5, 0.4763], ["C", 0.5, 0.8333, 0.4763], ["C", 0.5, 0.3333, 0.4763], ["C", 0.6667, 0.6667, 0.4763], ["C", 0.8333, 0.0, 0.4763], ["C", 0.6667, 0.1667, 0.4763], ["C", 0.8333, 0.5, 0.4763], ["C", 0.0, 0.8333, 0.4763], ["C", 0.0, 0.3333, 0.4763], ["Si", 0.1667, 0.6667, 0.4349], ["Si", 0.3333, 0.0, 0.4349], ["Si", 0.1667, 0.1667, 0.4349], ["Si", 0.3333, 0.5, 0.4349], ["Si", 0.5, 0.8333, 0.4349], ["Si", 0.5, 0.3333, 0.4349], ["Si", 0.6667, 0.6667, 0.4349], ["Si", 0.8333, 0.0, 0.4349], ["Si", 0.6667, 0.1667, 0.4349], ["Si", 0.8333, 0.5, 0.4349], ["Si", 0.0, 0.8333, 0.4349], ["Si", 0.0, 0.3333, 0.4349], ["C", 1.0, 0.5, 0.4213], ["C", 0.1667, 0.8333, 0.4213], ["C", 0.0, 0.0, 0.4213], ["C", 0.1667, 0.3333, 0.4213], ["C", 0.3333, 0.6667, 0.4213], ["C", 0.3333, 0.1667, 0.4213], ["C", 0.5, 0.5, 0.4213], ["C", 0.6667, 0.8333, 0.4213], ["C", 0.5, 1.0, 0.4213], ["C", 0.6667, 0.3333, 0.4213], ["C", 0.8333, 0.6667, 0.4213], ["C", 0.8333, 0.1667, 0.4213], ["Si", 1.0, 0.5, 0.3798], ["Si", 0.1667, 0.8333, 0.3798], ["Si", 0.0, 0.0, 0.3798], ["Si", 0.1667, 0.3333, 0.3798], ["Si", 0.3333, 0.6667, 0.3798], ["Si", 0.3333, 0.1667, 0.3798], ["Si", 0.5, 0.5, 0.3798], ["Si", 0.6667, 0.8333, 0.3798], ["Si", 0.5, 1.0, 0.3798], ["Si", 0.6667, 0.3333, 0.3798], ["Si", 0.8333, 0.6667, 0.3798], ["Si", 0.8333, 0.1667, 0.3798], ["C", 0.1667, 0.6667, 0.366], ["C", 0.3333, 0.0, 0.366], ["C", 0.1667, 0.1667, 0.366], ["C", 0.3333, 0.5, 0.366], ["C", 0.5, 0.8333, 0.366], ["C", 0.5, 0.3333, 0.366], ["C", 0.6667, 0.6667, 0.366], ["C", 0.8333, 0.0, 0.366], ["C", 0.6667, 0.1667, 0.366], ["C", 0.8333, 0.5, 0.366], ["C", 0.0, 0.8333, 0.366], ["C", 0.0, 0.3333, 0.366], ["H", 0.1667, 0.6667, 0.3425], ["H", 0.3333, 0.0, 0.3425], ["H", 0.1667, 0.1667, 0.3425], ["H", 0.3333, 0.5, 0.3425], ["H", 0.5, 0.8333, 0.3425], ["H", 0.5, 0.3333, 0.3425], ["H", 0.6667, 0.6667, 0.3425], ["H", 0.8333, 0.0, 0.3425], ["H", 0.6667, 0.1667, 0.3425], ["H", 0.8333, 0.5, 0.3425], ["H", 0.0, 0.8333, 0.3425], ["H", 0.0, 0.3333, 0.3425], ["Si", 0.0026, 0.4996, 0.9992], ["Si", 0.1678, 0.8348, 0.9993], ["Si", 0.9977, 0.9996, 0.0084], ["Si", 0.1603, 0.33, 0.9984], ["Si", 0.3331, 0.6627, 0.9992], ["Si", 0.3336, 0.1686, 0.999], ["Si", 0.5013, 0.5006, 0.9995], ["Si", 0.665, 0.8334, 0.9999], ["Si", 0.4954, 0.9941, 0.9992], ["Si", 0.6686, 0.3345, 0.9992], ["Si", 0.8322, 0.6658, 0.9991], ["Si", 0.83, 0.1673, 0.0004], ["C", 0.1676, 0.6681, 0.0132], ["C", 0.332, 0.0013, 0.0132], ["C", 0.1664, 0.1669, 0.0135], ["C", 0.3306, 0.4949, 0.0128], ["C", 0.4984, 0.8311, 0.0138], ["C", 0.5006, 0.3335, 0.0131], ["C", 0.6674, 0.6671, 0.0135], ["C", 0.8315, 0.0004, 0.0145], ["C", 0.6624, 0.1644, 0.0133], ["C", 0.8347, 0.501, 0.0131], ["C", 0.9991, 0.8321, 0.0134], ["C", 0.9987, 0.3324, 0.0138], ["Si", 0.1673, 0.6671, 0.0546], ["Si", 0.3338, 0.0003, 0.0547], ["Si", 0.1674, 0.1676, 0.0558], ["Si", 0.3324, 0.4991, 0.0545], ["Si", 0.4992, 0.8326, 0.0548], ["Si", 0.5005, 0.3331, 0.0546], ["Si", 0.6662, 0.6659, 0.0548], ["Si", 0.8324, 0.0, 0.0562], ["Si", 0.6654, 0.1665, 0.0547], ["Si", 0.8331, 0.4998, 0.0546], ["Si", 0.9997, 0.8322, 0.0559], ["Si", 0.0002, 0.3339, 0.0549], ["C", 0.1667, 0.5, 0.0688], ["C", 0.3333, 0.8333, 0.0688], ["C", 0.1667, 1.0, 0.0688], ["C", 0.3333, 0.3333, 0.0688], ["C", 0.5, 0.6667, 0.0688], ["C", 0.5, 0.1667, 0.0688], ["C", 0.6667, 0.5, 0.0688], ["C", 0.8333, 0.8333, 0.0688], ["C", 0.6667, 1.0, 0.0688], ["C", 0.8333, 0.3333, 0.0688], ["C", 0.0, 0.6667, 0.0688], ["C", 0.0, 0.1667, 0.0688], ["Si", 0.1667, 0.5, 0.1103], ["Si", 0.3333, 0.8333, 0.1103], ["Si", 0.1667, 1.0, 0.1103], ["Si", 0.3333, 0.3333, 0.1103], ["Si", 0.5, 0.6667, 0.1103], ["Si", 0.5, 0.1667, 0.1103], ["Si", 0.6667, 0.5, 0.1103], ["Si", 0.8333, 0.8333, 0.1103], ["Si", 0.6667, 1.0, 0.1103], ["Si", 0.8333, 0.3333, 0.1103], ["Si", 0.0, 0.6667, 0.1103], ["Si", 0.0, 0.1667, 0.1103], ["C", 0.1667, 0.6667, 0.1242], ["C", 0.3333, 0.0, 0.1242], ["C", 0.1667, 0.1667, 0.1242], ["C", 0.3333, 0.5, 0.1242], ["C", 0.5, 0.8333, 0.1242], ["C", 0.5, 0.3333, 0.1242], ["C", 0.6667, 0.6667, 0.1242], ["C", 0.8333, 0.0, 0.1242], ["C", 0.6667, 0.1667, 0.1242], ["C", 0.8333, 0.5, 0.1242], ["C", 0.0, 0.8333, 0.1242], ["C", 0.0, 0.3333, 0.1242], ["Si", 0.1667, 0.6667, 0.1655], ["Si", 0.3333, 0.0, 0.1655], ["Si", 0.1667, 0.1667, 0.1655], ["Si", 0.3333, 0.5, 0.1655], ["Si", 0.5, 0.8333, 0.1655], ["Si", 0.5, 0.3333, 0.1655], ["Si", 0.6667, 0.6667, 0.1655], ["Si", 0.8333, 0.0, 0.1655], ["Si", 0.6667, 0.1667, 0.1655], ["Si", 0.8333, 0.5, 0.1655], ["Si", 0.0, 0.8333, 0.1655], ["Si", 0.0, 0.3333, 0.1655], ["C", 1.0, 0.5, 0.1792], ["C", 0.1667, 0.8333, 0.1792], ["C", 0.0, 0.0, 0.1792], ["C", 0.1667, 0.3333, 0.1792], ["C", 0.3333, 0.6667, 0.1792], ["C", 0.3333, 0.1667, 0.1792], ["C", 0.5, 0.5, 0.1792], ["C", 0.6667, 0.8333, 0.1792], ["C", 0.5, 1.0, 0.1792], ["C", 0.6667, 0.3333, 0.1792], ["C", 0.8333, 0.6667, 0.1792], ["C", 0.8333, 0.1667, 0.1792], ["Si", 1.0, 0.5, 0.2207], ["Si", 0.1667, 0.8333, 0.2207], ["Si", 0.0, 0.0, 0.2207], ["Si", 0.1667, 0.3333, 0.2207], ["Si", 0.3333, 0.6667, 0.2207], ["Si", 0.3333, 0.1667, 0.2207], ["Si", 0.5, 0.5, 0.2207], ["Si", 0.6667, 0.8333, 0.2207], ["Si", 0.5, 1.0, 0.2207], ["Si", 0.6667, 0.3333, 0.2207], ["Si", 0.8333, 0.6667, 0.2207], ["Si", 0.8333, 0.1667, 0.2207], ["C", 0.1667, 0.6667, 0.2345], ["C", 0.3333, 0.0, 0.2345], ["C", 0.1667, 0.1667, 0.2345], ["C", 0.3333, 0.5, 0.2345], ["C", 0.5, 0.8333, 0.2345], ["C", 0.5, 0.3333, 0.2345], ["C", 0.6667, 0.6667, 0.2345], ["C", 0.8333, 0.0, 0.2345], ["C", 0.6667, 0.1667, 0.2345], ["C", 0.8333, 0.5, 0.2345], ["C", 0.0, 0.8333, 0.2345], ["C", 0.0, 0.3333, 0.2345], ["H", 0.1667, 0.6667, 0.2579], ["H", 0.3333, 0.0, 0.2579], ["H", 0.1667, 0.1667, 0.2579], ["H", 0.3333, 0.5, 0.2579], ["H", 0.5, 0.8333, 0.2579], ["H", 0.5, 0.3333, 0.2579], ["H", 0.6667, 0.6667, 0.2579], ["H", 0.8333, 0.0, 0.2579], ["H", 0.6667, 0.1667, 0.2579], ["H", 0.8333, 0.5, 0.2579], ["H", 0.0, 0.8333, 0.2579], ["H", 0.0, 0.3333, 0.2579], ["O", 0.6796, 0.7189, 0.8532], ["Y", 0.3427, 0.8486, 0.6583], ["O", 0.5787, 0.8406, 0.7393], ["Y", 0.4974, 0.1635, 0.9367], ["O", 0.4883, 0.4949, 0.6372], ["O", 0.9222, 0.1251, 0.8449], ["O", 0.0872, 0.6257, 0.8042], ["Y", 0.7516, 0.674, 0.81], ["O", 0.5212, 0.0182, 0.6351], ["Y", 0.3414, 0.3754, 0.9306], ["O", 0.7665, 0.5996, 0.9035], ["O", 0.2137, 0.9041, 0.8364], ["O", 0.5861, 0.3145, 0.6919], ["O", 0.8236, 0.158, 0.9655], ["Y", 0.2207, 0.2587, 0.7437], ["O", 0.4533, 0.3595, 0.7604], ["O", 0.0067, 0.5032, 0.6359], ["O", 0.6392, 0.1464, 0.7801], ["Y", 0.4354, 0.0106, 0.8689], ["Y", 0.543, 0.8754, 0.7884], ["O", 0.3331, 0.6553, 0.9639], ["O", 0.9036, 0.5904, 0.8378], ["O", 0.1953, 0.5353, 0.8564], ["Y", 0.3222, 0.5088, 0.6678], ["O", 0.1048, 0.691, 0.7457], ["O", 0.6131, 0.4413, 0.8156], ["B", 0.0853, 0.8987, 0.843], ["O", 0.1725, 0.3339, 0.636], ["O", 0.0073, 0.2348, 0.7572], ["Y", 0.0777, 0.8934, 0.9231], ["O", 0.8309, 0.6674, 0.6353], ["O", 0.7989, 0.0813, 0.6966], ["O", 0.3979, 0.4408, 0.852], ["O", 0.0457, 0.8937, 0.8715], ["O", 0.29, 0.4939, 0.7566], ["O", 0.5462, 0.6666, 0.7948], ["Y", 0.8545, 0.9223, 0.8694], ["Y", 0.0708, 0.4741, 0.7656], ["Y", 0.5321, 0.6031, 0.7435], ["O", 0.9436, 0.5675, 0.6806], ["O", 0.6745, 0.3392, 0.963], ["Y", 0.1606, 0.853, 0.7837], ["O", 0.1623, 0.8414, 0.9635], ["B", 0.0057, 0.4974, 0.6658], ["O", 0.6756, 0.8441, 0.9651], ["O", 0.8168, 0.7402, 0.6966], ["O", 0.8949, 0.9556, 0.9155], ["Y", 0.7503, 0.1639, 0.8235], ["Y", 0.1173, 0.6766, 0.8663], ["O", 0.4738, 0.597, 0.9068], ["Y", 0.8964, 0.6096, 0.7251], ["Y", 0.9543, 0.1954, 0.93], ["O", 0.3364, 0.1523, 0.6381], ["Y", 0.4437, 0.6637, 0.8651], ["O", 0.5115, 0.5078, 0.9637], ["O", 0.485, 0.3123, 0.9047], ["O", 0.3809, 0.7196, 0.6911], ["O", 0.1787, 0.2845, 0.8098], ["Y", 0.67, 0.6925, 0.9353], ["O", 0.658, 0.8296, 0.6403], ["O", 0.0015, 0.0041, 0.6392], ["B", 0.9526, 0.5344, 0.8164], ["O", 0.8799, 0.3952, 0.8054], ["Y", 0.3576, 0.1503, 0.6836], ["O", 0.1474, 0.2628, 0.9021], ["Y", 0.0037, 0.0844, 0.7959], ["O", 0.1405, 0.0397, 0.7667], ["O", 0.305, 0.9901, 0.9103], ["O", 0.3623, 0.8906, 0.7718], ["O", 0.6762, 0.3441, 0.6361], ["O", 0.2049, 0.902, 0.6925], ["Y", 0.1532, 0.3206, 0.8572], ["O", 0.5559, 0.9514, 0.836], ["O", 0.4873, 0.0207, 0.6944], ["O", 0.4734, 0.9794, 0.9635], ["O", 0.8405, 0.1797, 0.6369], ["O", 0.7798, 0.01, 0.7885], ["Y", 0.6133, 0.4611, 0.8704], ["O", 0.8487, 0.3162, 0.9026], ["Y", 0.6725, 0.1815, 0.6674], ["Y", 0.0016, 0.8219, 0.6641], ["O", 0.1472, 0.3066, 0.9625], ["O", 0.3516, 0.7929, 0.8838], ["O", 0.7556, 0.607, 0.7628], ["O", 0.9876, 0.8866, 0.8211], ["O", 0.1582, 0.8211, 0.6338], ["Y", 0.346, 0.8414, 0.7246], ["O", 0.8418, 0.6739, 0.9628], ["O", 0.6752, 0.2546, 0.862], ["O", 0.0072, 0.4956, 0.964], ["O", 0.8471, 0.3893, 0.7435], ["O", 0.3256, 0.6603, 0.6346], ["Y", 0.6621, 0.5126, 0.666], ["O", 0.0633, 0.4247, 0.6805], ["O", 0.3316, 0.1814, 0.963], ["O", 0.6177, 0.0978, 0.9021], ["B", 0.7185, 0.2255, 0.8891], ["Y", 0.6513, 0.8284, 0.6877], ["Y", 0.6568, 0.3574, 0.7731], ["O", 0.2144, 0.2425, 0.6967], ["Y", 0.4035, 0.4329, 0.8036], ["O", 0.5238, 0.5746, 0.6965], ["Y", 0.8635, 0.5062, 0.9337], ["Y", 0.0074, 0.1889, 0.6669], ["O", 0.0745, 0.6878, 0.9118], ["Y", 0.7814, 0.133, 0.7438], ["Y", 0.3064, 0.7889, 0.9342]]}, "definitions": "The barrier for holes is the channel's valence edge less the insulator's, and that for electrons is the insulator's conduction edge less the channel's. By our own rule, the glass's valence edge passes over one filled level for every 20 anions, which in oxides usually puts it 0.2 to 0.7 eV under the highest, and with nitrogen can put it further. Its conduction edge passes over up to as many empty levels that are spread over fewer than ten atoms.", "run_times": ["r²SCAN and HSE06 on the channel's crystal (8 atoms): 8 s on 16 vCPUs (Intel Xeon).", "melt, quench and vibrations of the glass with PET-MAD, 6 runs (100 atoms): 1,810 to 1,949 s each on 4 vCPUs (AMD EPYC).", "r²SCAN relaxation of the glass in the DFT code, 6 runs (100 atoms): 137 to 576 s each on 16 vCPUs (Intel Xeon).", "levels of the glass in the DFT code, once with HSE06 and twice with dielectric-dependent PBE0, 6 runs (100 atoms): 255 to 721 s each on 16 vCPUs (Intel Xeon).", "melt and quench of the insulator on the channel with PET-MAD, 10 runs (275 atoms): 1,012 to 1,411 s each on 16 vCPUs (AMD EPYC, Intel Xeon).", "r²SCAN relaxation of the stack in the DFT code, 10 runs (371 atoms): 254 to 728 s each on 16 vCPUs (Intel Xeon)."]}